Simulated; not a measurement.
{"formula": "PuZn3As3", "space_group": "R-3", "property": "refractive index and optical absorption", "method": {"name": "r²SCAN by independent particles, moved to HSE06's gap, without excitons, local fields, phonons or spin–orbit coupling", "program": "dft"}, "notes": ["The remaining notes are on the crystal's structure and ground state.", "A partly filled 5f shell has several states in r²SCAN, and a calculation can end in one that is up to 0.1 eV per atom above the lowest, with another gap and another ranking of the magnetic orders.", "The ground state's band edges weren't searched for again with spin–orbit coupling, so its gap with that may be too wide. The ground state's two gaps alone don't show whether spin–orbit coupling has inverted the bands.", "r²SCAN can choose the wrong magnetic order, or give one to a crystal that really has none."], "caution": "Some of these results are doubtful; see the notes after them.", "values": {"refractive_index_at_589_nm": null, "onset_of_direct_absorption_at_1_per_μm_eV": null}, "structure": {"cell": {"a": 7.161, "c": 20.614}, "sites": [["Pu", "6c", 0, 0, 0.1663], ["Zn", "18f", 0.002, 0.3361, 0.6219], ["As", "18f", 0.0012, 0.3318, 0.415]], "relaxed_in": "r²SCAN", "starting_structure": "a calculated one from the Alexandria database"}, "ground_state": {"method": "r²SCAN", "program": "dft", "energy_above_hull_meV_per_atom": 0, "magnetic_order": "antiferromagnetic"}, "notes_on_the_results": {"notes": ["The unshifted direct gap is under 0.15 eV. The dipoles grow as one over that gap, and a shift doesn't shrink them, so the absorption near the edge can be far too high. So none of the figures in these notes is given as a value.", "Optical spectrum by independent particles, in the DFT code with r²SCAN, without excitons, local fields, phonons or spin–orbit coupling. Every transition is moved up by 0.92 eV, which makes the least direct gap 1.06 eV, as in HSE06. The band gap in HSE06 is 0.92 eV, and without phonons nothing is absorbed between the two.", "The transition across r²SCAN's least direct gap is weak: its Kane energy 2|p|²/m is 0.02 eV, as a mean over polarisations. The first one at that point whose mean Kane energy is 1 eV or more lies 1.24 eV higher.", "Averaged over polarisations, absorption reaches 1 per μm (10⁴ cm⁻¹) at 1.31 eV, which is 0.39 eV above the band gap of 0.92 eV, and 10 per μm at 1.86 eV. At 589 nm (2.10 eV) it is 13 per μm.", "Some polarisation reaches 1 per μm at 1.09 eV, and at 1.52 eV all of them do, a spread of 0.43 eV. By axis, it is first reached at 1.23 eV across c and 1.44 eV along c. In between, the strongest absorption falls back to 1.1 per μm, at 1.16 eV.", "Up to 8 eV, the mean ε₂, smoothed by 0.1 eV, has peaks of 5.4 at 2.0 eV and 16 at 4.5 eV.", "With the ions held, the mean permittivity is 12.18 in the static limit, for a long-wave index of 3.49 and a birefringence of 0.078. At 589 nm the mean refractive index is 3.80 (3.85 across c and 3.70 along c), with a birefringence of 0.335. That photon's energy lies above the direct gap, so the index there is the real part of a complex one, and can change fast with the wavelength. The mean index doesn't rise from 656 nm to 486, where it is 4.27 and 4.02, so it has no Abbe number.", "Sunlight (AM1.5G) offers 52.1 mA/cm² above the band gap of 0.92 eV, of which a film 500 nm thick on a mirror, with no reflection at its front, absorbs 38.9 by direct transitions. With only the radiative loss of a perfect absorber with that gap, the film's efficiency would be 22.3%.", "The shift exceeds the gap that it corrects, so the strength of the absorption near the edge is uncertain. In a magnet one shift for all transitions is crude, and those within an ion's own shell, which colour many such crystals, are missing. Its magnetic order, with its orbitals, has less symmetry than the given structure, and so adds to any difference between polarisations. Domains, or warmth, would average that part out. With Pu, spin–orbit coupling could lower the edge by anything from almost nothing to about 1.2 eV, and no value from this spectrum is corrected for that. If p, d or f levels of Pu form a band edge, spin–orbit coupling mixes them, which can brighten a weak or forbidden transition, though not one that parity forbids, and can shrink the spread between polarisations. r²SCAN misplaces the f levels of Pu, so the transitions from or to them are unreliable.", "The order of its spins splits polarisations that the given structure makes alike, so the spread of the onsets is unsure, and the birefringence may owe something to that order.", "The remaining notes are on the crystal's structure and ground state.", "The ground state's moments on plutonium are the spins alone, without the orbital moments that spin–orbit coupling brings. The real moments on plutonium, and their order, may be quite different, or they may vanish.", "In its magnetic order, a distortion strains the crystal by up to 0.3% and shifts atoms by up to 0.03 Å, which is averaged out in the structure that is given.", "In r²SCAN, a gap as narrow as this crystal's is often half the real one, or less."], "on_the_method": {"known_error": "Our tests don't cover a spectrum that fails its checks."}}, "run_times": {"this_property": ["HSE06 single point with band energies, 2 runs (28 atoms, 18 k-points, bands at 9 k-points, spin-polarised): 55 min to 1.8 h each on 32 vCPUs (Intel Xeon).", "PBEsol+U single point, with its SCF unconverged (28 atoms, 4 k-points, spin-polarised): 4.2 min on 4 vCPUs (Intel Xeon).", "PBEsol+U single point (28 atoms, 4 k-points, spin-polarised): 8.2 min on 16 vCPUs (Intel Xeon).", "PBEsol+U single point (28 atoms, 4 k-points, spin-polarised): 43 s on 4 vCPUs (Intel Xeon).", "PBEsol+U search for the lowest filling of the orbitals (28 atoms, 4 k-points, spin-polarised, light settings): 6.7 min on 16 vCPUs (Intel Xeon).", "r²SCAN single point with independent-particle optics, 2 runs (28 atoms, 80 k-points, spin-polarised): 11 min (1 k-point for the optics, 83 empty bands) and 2.5 h (163 empty bands, k·p interpolation between the k-points) on 16 vCPUs (Intel Xeon).", "Together these used 134 vCPU-hours."]}}